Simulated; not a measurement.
{"formula": "ScZrMo4", "space_group": "F-43m", "property": "optical response and colour of a metal", "method": {"name": "r²SCAN", "program": "dft", "known_error": "In our tests on 21 metals, its reflectance near 633 nm missed the measured one by 4 percentage points in the median, but by 19 to 28 in copper, TiN and AuAl₂, and in an earlier test by 38 in VN."}, "notes": ["The spectrum is that of independent particles, without local fields or spin–orbit coupling. The free electrons' damping isn't calculated, but taken as 0.1 eV. The transitions between bands are smeared by 0.1 eV, and their lifetimes, which would smooth peaks and dips, are left out.", "A reflectance is a flat surface's at normal incidence, and the colour is that of its mirror reflection in daylight. They and ε are means over polarisations. The film is free-standing and has that mean ε, and the sunlight is AM1.5G. The sphere is far smaller than the wavelength, and a value for a range is a mean over photon energy.", "The lowest plasmon is taken as the first energy at which ε₁ rises through zero with an ε₂ under 2, or under 5 if that zero is sharp. The strongest peak of energy loss can lie far higher. Over 8 eV ε₁ often grazes zero, so the plasmon can be many eV wide, and another zero could have counted. Its energy hasn't been tested against measurement."], "values": {"unscreened_plasma_energy_of_free_electrons_eV": 4.94, "lowest_plasmon_eV": 10.38, "interband_onset_eV": null, "reflectance_percent": {"450 nm": 61, "550 nm": 68, "633 nm": 65, "650 nm": 65}, "permittivity_at_633_nm": {"ε1": -3.6, "ε2": 39}, "interband_ε2": {"0.5 eV": 84, "0.75 eV": 51, "1 eV": 47, "1.25 eV": 43, "1.5 eV": 46, "2 eV": 38, "3 eV": 21, "5 eV": 15}, "plasmonic_quality_−ε1/ε2_at_633_nm": 0.09, "colour_CIELAB": {"L*": 85, "a*": -3, "b*": 4, "C*": 5}, "sunlight_absorbed_by_an_opaque_piece_percent": 34, "daylight_through_a_10_nm_film_percent": 11, "absorption_of_a_small_sphere_in_water_um2_per_um3": {"400 to 700 nm": 9.6, "700 to 1350 nm": 3.1}, "mean_interband_ε2_from_800_to_2500_nm": 51}, "structure": {"cell": {"a": 7.579}, "sites": [["Sc", "4a", 0, 0, 0], ["Zr", "4c", 0.25, 0.25, 0.25], ["Mo", "16e", 0.6252, 0.6252, 0.6252]], "relaxed_in": "r²SCAN", "starting_structure": "a calculated one from the Alexandria database"}, "ground_state": {"method": "r²SCAN", "program": "dft", "energy_above_hull_meV_per_atom": 4, "magnetic_order": "none"}, "notes_on_the_results": {"notes": ["The mean ε₁ first rises through zero at 1.08 eV, but with an ε₂ of 46 that is too damped to count as a plasmon. The lowest zero that is sharp, or has little loss, is the plasmon at 10.38 eV.", "Up to 8 eV, the mean ε₂ of the transitions between bands has a local peak of 15 at 5.0 eV. It is already over 1 at 0.3 eV, the lowest energy that is looked at, so no onset is given. A clear window, in which it stays under 1 just above the plasmon, is looked for only where the plasmon lies under 5 eV.", "Between 0.5 and 5 eV, a small sphere of it in water absorbs with its most prominent peak at 4.48 eV, where its cross-section for each volume is 46 μm² per μm³ and ε is −2.6 + 10i. The sphere's plasmon needs ε₁ near −3.5 and a small ε₂."]}, "run_times": {"this_property": ["r²SCAN single point with independent-particle optics (6 atoms, 8×8×8 k-mesh, 63 empty bands, k·p interpolation between the k-points): 1.9 min on 4 vCPUs (AMD EPYC)."]}}